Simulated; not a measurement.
{"material": "amorphous Si₅₉H₃₆O₅ at 1.807 g/cm³", "family": "covalent amorphous films", "design": {"base": "Si", "second": "O", "second_percent": 5, "third": "H", "third_percent": 36, "fourth": null, "fourth_percent": 0, "packing": 84}, "nominal_atomic_percent": {"H": 36.0, "O": 5.0, "Si": 59.0}, "method": "One cell of this glass, which learned potentials quenched from the melt and DFT then relaxed. One cell's values scatter about the glass's. Springs hindered gas molecules from forming while it was hot, and O from bonding to C or H. The density is an input. So fast a quench leaves far more dangling bonds than a real film has, and the composition may really crystallise or unmix. VASP then calculated the cells in r²SCAN+rVV10 at one k-point, without spin. A cell counts as relaxed if no force is over 0.15 eV/Å. A learned potential proposes how the ions follow a strain or a field, and directions in which it slides are pinned. That can leave one cell's modulus a fifth too high. The moduli are Voigt's averages, an upper bound. Neighbours are counted within 0.4 Å of the sum of their covalent radii but not across four-membered rings, and their means are over the atoms other than hydrogen. The mean bond length averages each kind of bond's median, and leaves out bonds to hydrogen. The formation energy is from the elements' crystals and molecules, whose runs had their own cutoff and k-meshes, with no correction. The electrons' responses are plain r²SCAN's. The spectrum is of independent electrons on a finer mesh, with the empty bands raised by HSE06's shift. The index is at 633 nm, from ε∞ in a finite field, with that spectrum's dispersion. A defect's absorption can pull a cell's index below √ε∞.", "check_against_measurements": {"summary": "Against measurements on deposited films, at their measured densities, this method's mean error, and its root-mean-square error in a change, were: Young's modulus 15% high and 31% (9 cases, and 4 with no value); index 31% high and 76% (10 cases, and 7 with no value); dielectric constant κ 4% low and 23% (13 cases, and 1 with no value). Over amorphous materials of all sorts, they were 1% high and 2% for 50 bond lengths, and 1% high and 13% for 53 coordination numbers. The index did no better than predicting no change. No formation energy or thermal conductivity was compared.", "properties": {"Young's modulus": {"bar": "missed, with an error in a change of 31%, against a bar of 22% and 143% for predicting no change", "least_change_taken_as_resolved": "37%"}, "dielectric constant κ": {"bar": "missed, with an error in a change of 23%, against a bar of 15% and 40% for predicting no change", "least_change_taken_as_resolved": "27%"}, "mean bond length": {"bar": "missed, with an error in a change of 2.7% among films, against a bar of 2% and 22% for predicting no change", "least_change_taken_as_resolved": "4%"}, "mean coordination number": {"bar": "missed, with an error in a change of 13% (15% among films), against a bar of 10% and 69% for predicting no change", "least_change_taken_as_resolved": "17%"}}, "failed": {"refractive index": "an error in a change of 76%, against a bar of 3.5% and 18% for predicting no change"}}, "caution": "Some of these results are doubtful; see the notes after them.", "atoms_in_the_cell": {"H": 48, "O": 7, "Si": 79}, "density_g_per_cm3": 1.807, "youngs_modulus_gpa": 47.663, "mean_coordination": 3.826, "mean_bond_length_angstrom": 2.27, "formation_energy_ev_per_atom": -0.063, "pressure_gpa": 1.324, "bulk_modulus_gpa": 30.79, "shear_modulus_gpa": 19.188, "failures": [], "structure_from_the_learned_potential": {"cubic_cell_side_angstrom": 12.979, "positions_angstrom": {"H": [[2.914, 9.123, 4.314], [6.683, 12.007, 0.821], [3.727, 12.031, 0.918], [0.037, 1.802, 8.035], [7.05, 6.418, 0.026], [2.108, 2.681, 3.105], [2.282, 10.338, 10.012], [5.092, 9.44, 8.077], [3.494, 9.257, 12.192], [6.636, 7.709, 4.62], [11.403, 3.425, 10.322], [5.43, 12.488, 11.476], [1.289, 12.752, 3.022], [7.098, 10.718, 6.659], [7.417, 12.578, 8.411], [5.589, 10.9, 9.903], [1.499, 12.828, 6.213], [1.678, 10.921, 4.733], [5.391, 3.401, 7.283], [0.658, 1.161, 10.136], [5.511, 7.307, 6.997], [0.624, 3.435, 9.373], [4.088, 4.621, 4.046], [8.153, 0.235, 6.504], [3.569, 0.724, 12.162], [4.804, 4.104, 0.461], [3.77, 7.201, 3.168], [6.569, 2.955, 11.297], [12.698, 6.442, 1.985], [7.932, 10.327, 11.457], [5.621, 11.808, 3.998], [6.045, 8.709, 1.882], [3.577, 7.425, 8.451], [5.935, 6.761, 2.451], [6.524, 1.032, 0.014], [2.852, 4.824, 0.535], [3.589, 4.054, 6.083], [1.58, 10.107, 1.501], [12.583, 3.952, 5.279], [3.361, 0.245, 9.457], [4.616, 7.646, 11.176], [0.878, 2.745, 11.853], [1.321, 6.607, 8.156], [3.347, 11.385, 11.608], [4.249, 7.368, 0.501], [3.002, 1.685, 1.185], [7.379, 9.817, 8.72], [4.795, 1.312, 2.668]], "O": [[1.343, 3.78, 6.947], [5.513, 1.579, 9.011], [5.435, 4.561, 9.97], [3.574, 2.679, 10.297], [3.247, 4.604, 8.551], [3.229, 2.094, 7.739], [3.218, 5.132, 11.193]], "Si": [[0.243, 5.387, 11.822], [9.584, 1.306, 2.118], [2.522, 7.914, 3.544], [3.046, 12.405, 12.634], [6.148, 3.882, 1.064], [5.999, 7.839, 10.672], [1.454, 4.354, 0.709], [7.67, 3.687, 12.272], [11.262, 8.962, 2.586], [8.696, 12.436, 9.164], [1.725, 2.23, 1.725], [12.133, 11.804, 8.851], [8.955, 5.841, 2.654], [0.322, 4.848, 6.226], [0.223, 1.463, 11.522], [5.498, 4.159, 4.187], [10.158, 10.5, 6.299], [11.708, 5.346, 7.88], [9.576, 2.687, 0.175], [8.548, 3.083, 9.124], [9.536, 7.042, 11.329], [10.716, 7.444, 7.989], [11.956, 7.511, 4.403], [11.6, 11.832, 5.076], [11.587, 1.744, 3.307], [6.684, 0.254, 11.738], [8.474, 5.049, 10.493], [8.014, 8.236, 4.884], [7.409, 9.0, 1.349], [10.535, 8.686, 9.921], [12.489, 9.176, 11.198], [10.347, 4.7, 1.121], [11.702, 4.027, 2.926], [0.232, 0.318, 2.112], [7.967, 10.473, 5.478], [0.551, 5.347, 2.579], [3.889, 1.568, 9.135], [8.315, 3.304, 6.814], [6.764, 1.864, 10.048], [12.328, 8.295, 0.551], [6.243, 4.206, 6.381], [8.688, 7.0, 6.798], [9.04, 8.152, 2.764], [2.899, 3.631, 7.284], [2.222, 6.473, 11.225], [10.549, 5.493, 4.326], [9.842, 12.057, 1.513], [10.845, 1.443, 11.595], [12.341, 11.448, 11.277], [10.089, 10.719, 8.612], [1.054, 6.438, 4.573], [12.509, 4.299, 9.862], [1.282, 9.337, 9.545], [11.054, 1.032, 5.536], [5.902, 2.297, 2.828], [8.372, 11.749, 11.315], [3.856, 4.263, 10.024], [6.002, 9.651, 9.226], [7.54, 7.703, 12.411], [0.73, 12.622, 12.821], [6.654, 5.484, 2.67], [10.071, 1.38, 9.367], [0.867, 11.542, 5.808], [10.399, 12.229, 12.258], [1.524, 8.607, 1.464], [11.576, 11.28, 2.823], [3.067, 7.986, 12.827], [7.666, 11.238, 1.634], [7.775, 1.134, 3.598], [9.842, 4.975, 6.455], [11.687, 8.767, 6.398], [6.474, 5.816, 9.62], [6.537, 6.288, 7.366], [2.235, 7.33, 9.08], [7.103, 11.852, 3.783], [0.302, 10.158, 7.587], [8.742, 1.34, 5.698], [11.313, 6.35, 12.744], [11.803, 0.979, 7.836]]}}, "structure_relaxed_by_dft": {"cubic_cell_side_angstrom": 12.979, "positions_angstrom": {"H": [[2.922, 9.076, 4.295], [6.673, 12.013, 0.829], [3.721, 12.0, 0.897], [12.976, 1.862, 8.048], [7.025, 6.391, 0.049], [2.278, 2.86, 3.035], [2.253, 10.312, 9.999], [5.028, 9.451, 8.105], [3.52, 9.279, 12.167], [6.631, 7.641, 4.646], [11.417, 3.434, 10.293], [5.433, 12.545, 11.538], [1.351, 12.825, 3.016], [7.074, 10.717, 6.645], [7.371, 12.621, 8.411], [5.549, 10.898, 9.957], [1.464, 12.816, 6.199], [1.706, 10.896, 4.732], [5.424, 3.358, 7.3], [0.666, 1.19, 10.114], [5.5, 7.276, 7.015], [0.656, 3.423, 9.362], [4.058, 4.566, 4.064], [8.257, 0.188, 6.501], [3.605, 0.743, 12.188], [4.782, 4.049, 0.44], [3.74, 7.132, 3.15], [6.635, 2.937, 11.377], [12.573, 6.508, 2.033], [7.856, 10.336, 11.425], [5.642, 11.836, 3.995], [5.991, 8.716, 1.906], [3.626, 7.405, 8.435], [5.911, 6.783, 2.467], [6.593, 1.063, 0.08], [2.828, 5.176, 0.613], [3.638, 4.022, 6.123], [1.53, 10.091, 1.526], [12.53, 3.973, 5.296], [3.406, 0.211, 9.487], [4.577, 7.594, 11.13], [0.741, 2.79, 11.884], [1.36, 6.557, 8.141], [3.376, 11.421, 11.553], [4.261, 7.366, 0.477], [3.181, 1.906, 1.056], [7.338, 9.828, 8.722], [4.85, 1.258, 2.663]], "O": [[1.36, 3.775, 6.905], [5.54, 1.591, 9.062], [5.419, 4.552, 10.022], [3.582, 2.651, 10.341], [3.231, 4.575, 8.59], [3.234, 2.078, 7.779], [3.17, 5.1, 11.226]], "Si": [[0.231, 5.426, 11.791], [9.624, 1.245, 2.113], [2.505, 7.875, 3.522], [3.057, 12.414, 12.61], [6.124, 3.876, 1.071], [5.97, 7.829, 10.672], [1.498, 4.51, 0.701], [7.699, 3.715, 12.322], [11.206, 8.927, 2.596], [8.654, 12.448, 9.152], [1.904, 2.389, 1.654], [12.125, 11.806, 8.852], [8.902, 5.791, 2.657], [0.33, 4.851, 6.215], [0.208, 1.467, 11.501], [5.481, 4.133, 4.204], [10.141, 10.489, 6.281], [11.728, 5.383, 7.888], [9.58, 2.622, 0.158], [8.566, 3.125, 9.116], [9.507, 7.074, 11.326], [10.674, 7.454, 8.027], [11.902, 7.495, 4.422], [11.592, 11.781, 5.031], [11.646, 1.73, 3.259], [6.711, 0.273, 11.802], [8.468, 5.062, 10.516], [7.997, 8.208, 4.896], [7.358, 8.998, 1.375], [10.503, 8.733, 9.939], [12.496, 9.132, 11.183], [10.298, 4.682, 1.09], [11.656, 4.018, 2.908], [0.407, 0.513, 2.066], [7.955, 10.458, 5.47], [0.457, 5.385, 2.546], [3.906, 1.548, 9.17], [8.326, 3.283, 6.801], [6.815, 1.857, 10.064], [12.313, 8.246, 0.583], [6.248, 4.186, 6.39], [8.685, 6.975, 6.812], [8.999, 8.114, 2.761], [2.904, 3.612, 7.308], [2.237, 6.489, 11.214], [10.516, 5.466, 4.334], [9.877, 11.989, 1.529], [10.834, 1.379, 11.563], [12.346, 11.42, 11.285], [10.065, 10.736, 8.604], [1.009, 6.428, 4.548], [12.538, 4.298, 9.833], [1.278, 9.294, 9.508], [11.108, 1.004, 5.482], [5.919, 2.281, 2.833], [8.355, 11.738, 11.302], [3.837, 4.236, 10.066], [5.957, 9.663, 9.242], [7.495, 7.69, 12.434], [0.742, 12.646, 12.818], [6.593, 5.486, 2.678], [10.052, 1.379, 9.331], [0.86, 11.516, 5.785], [10.389, 12.17, 12.256], [1.519, 8.592, 1.452], [11.666, 11.207, 2.78], [3.084, 8.012, 12.812], [7.672, 11.237, 1.624], [7.817, 1.135, 3.594], [9.857, 4.954, 6.48], [11.651, 8.746, 6.413], [6.455, 5.799, 9.641], [6.534, 6.27, 7.385], [2.279, 7.298, 9.051], [7.122, 11.853, 3.776], [0.278, 10.149, 7.573], [8.8, 1.318, 5.691], [11.278, 6.336, 12.712], [11.809, 0.978, 7.809]]}}, "notes_on_the_results": {"known_limit": "A later test found that the cells of amorphous Si₅₉H₃₆O₅ at 1.807 g/cm³ (a packing of 84) have partly unmixed. On average, Si is 80% of the atoms in a cell's richer half and 40% in the other, where a random mix would give about 66% and 52%. The means over the cells may therefore depend on their size, and needn't be a uniform film's. "}, "run_times": ["melt and quenches on learned NEPs in LAMMPS, and an anneal on PET-MAD-S 1.6, 6 runs (132 to 134 atoms): 3,430 to 7,039 s each on 4 vCPUs (AMD EPYC, Intel Xeon).", "r²SCAN+rVV10 relaxation in VASP, 6 runs (132 to 134 atoms): 810 to 1,391 s each on 16 vCPUs (AMD EPYC, Intel Xeon).", "r²SCAN response to a field in VASP, 4 runs (132 to 134 atoms): 1,088 to 2,388 s each on 16 vCPUs (AMD EPYC, Intel Xeon).", "r²SCAN+rVV10 force constants in VASP, 4 runs (132 to 134 atoms): 1,002 to 1,865 s each on 16 vCPUs (AMD EPYC, Intel Xeon).", "r²SCAN+rVV10 elastic constants in VASP, 6 runs (132 to 134 atoms): 1,760 to 3,104 s each on 16 vCPUs (AMD EPYC, Intel Xeon).", "HSE06 levels in VASP, 4 runs (132 to 134 atoms): 326 to 645 s each on 16 vCPUs (AMD EPYC, Intel Xeon).", "r²SCAN optical spectrum in VASP, 4 runs (132 to 134 atoms): 923 to 1,863 s each on 16 vCPUs (AMD EPYC).", "r²SCAN response to a field in VASP (again, by damped steps, as the Born charges had missed their sum rule) (132 atoms): 5,858 s on 16 vCPUs (AMD EPYC)."]}